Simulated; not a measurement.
{"formula": "Rb2PbNiF6", "space_group": "Fm-3m", "property": "altermagnetism and spin splitting", "method": {"name": "r²SCAN+U (U = 2.4 eV on Ni)", "program": "dft", "known_error": "Its classing of a given order agreed with a second analysis for all 137 antiferromagnets in our tests, so it is as sure as the calculated order and structure."}, "notes": ["In the calculated order, spins are opposed in half of the Ni–Ni pairs at 6.24 Å and in all at 8.82 Å. The real crystal's pattern can be another.", "The values leave out spin–orbit coupling.", "The remaining notes are on the crystal's structure and ground state.", "In our tests on five chlorides and bromides, the gap in r²SCAN with a U was up to 1.5 eV too narrow. We have tested no fluoride, whose gap may be several eV too narrow.", "With spin–orbit coupling a gap in r²SCAN+U is usually too narrow, so it needn't be nearer the real one than the gap without.", "r²SCAN+U can choose the wrong magnetic order, or give one to a crystal that really has none."], "values": {"is_altermagnet": false, "largest_spin_moment_within_a_sphere_μB": 1.74}, "structure": {"cell": {"a": 8.823}, "sites": [["Rb", "8c", 0.25, 0.25, 0.25], ["Pb", "4a", 0, 0, 0], ["Ni", "4b", 0.5, 0.5, 0.5], ["F", "24e", 0.2721, 0, 0]], "relaxed_in": "r²SCAN+U (U = 2.4 eV on Ni)", "starting_structure": "a calculated one from the Alexandria database"}, "ground_state": {"method": "r²SCAN+U", "program": "dft", "energy_above_hull_meV_per_atom": 25, "magnetic_order": "antiferromagnetic"}, "notes_on_the_results": {"notes": ["It isn't an altermagnet, since a translation takes one spin's atoms to the other's, which makes the two spins' bands the same at every k-point. None of the orders that were searched is one."]}}